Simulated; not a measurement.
{"formula": "HfS", "space_group": "I4_1md", "property": "orbital make-up of the electronic states", "method": {"name": "r²SCAN, with Löwdin's projections of the states", "program": "our DFT code", "known_error": "In our tests on 61 crystals, our DFT code and VASP agreed within 0.05 eV on a centre and 1 point on a share nine times in ten, but another choice of orbitals often changes a share by 10 to 60% of itself, and typically moves a centre by 0.1 eV, or by 0.3 for an early metal's d and 0.7 for a metal's p."}, "notes": ["Our DFT code projects the states on free atoms' orbitals, made orthogonal by Löwdin's method, and our own script averages over energy, so counts and shares are approximate.", "A shell's centre is the mean energy of the middle 80% of its filled states, over all its element's atoms, and its marks are the means around their 10% and 90% points. Its count includes its share of the bonds, so a formally empty shell has one too.", "Energies are from the valence-band top, and states are counted down to −17 eV. A shell may have gaps between its marks, so its centre is a mean and needn't be a level. Weight in a distant band can pull a mark far out, and the centre too.", "The shares of the highest filled and the lowest empty state are means over any states that are degenerate with them. Those within 0.3 eV can differ, since a flatter band nearby can outweigh that state.", "The rest of the states lies in shells that aren't named, such as most elements' outer s, or in no orbital, as between the atoms. Most metals' empty p shells aren't projected on, so their neighbours' counts and shares take in part of that weight.", "These states are calculated without spin–orbit coupling, which would split Hf 5d, and could mix or swap the make-up of the band edges.", "The remaining notes are on the crystal's structure and ground state.", "With spin–orbit coupling a gap in r²SCAN is usually too narrow, so it needn't be nearer the real one than the gap without."], "caution": "The crystal's structure or ground state is in some doubt; see the notes after the results.", "values": {"filled_shells": {"Hf 5d": {"electrons_per_atom": 3.2, "centre_eV": null, "lower_mark_eV": null, "upper_mark_eV": -1.0}, "S 3p": {"electrons_per_atom": 4.4, "centre_eV": -6.03, "lower_mark_eV": -7.9, "upper_mark_eV": -4.5}}, "shares_within_0.3_eV_of_the_valence_band_top_percent": {"Hf 5d": 83, "S 3p": 12, "the rest": 5}, "shares_within_0.3_eV_of_the_conduction_band_bottom_percent": {"Hf 5d": 88, "S 3p": 4, "the rest": 8}, "shares_of_the_highest_filled_state_percent": {"Hf 5d": 80, "S 3p": 14, "the rest": 6}, "shares_of_the_lowest_empty_state_percent": {"Hf 5d": 95, "the rest": 5}}, "structure": {"cell": {"a": 3.398, "c": 11.848}, "sites": [["Hf", "4a", 0, 0, 0], ["S", "4a", 0, 0, 0.4166]], "relaxed_in": "r²SCAN", "starting_structure": "a calculated one from the Alexandria database"}, "ground_state": {"method": "r²SCAN", "program": "our DFT code", "energy_above_hull_meV_per_atom": 26, "magnetic_order": "none"}, "notes_on_the_results": {"notes": ["Part of Hf 5d lies far down, among the s bands, which pull its lower mark down to −11.1 eV, and can pull its centre too, which comes out at −3.73 eV, so neither is given as a value.", "The remaining notes are on the crystal's structure and ground state.", "The crystal lies 26 meV per atom above another structure of this formula, one from the Materials Project in space group P-6m2.", "In r²SCAN, a gap as narrow as this crystal's is often half the real one, or less."]}, "run_times": {"this_property": ["Our DFT code, r²SCAN single point with density of states (4 atoms, 9×9×9 k-mesh, 17×17×17 k-mesh for the density of states): 30 s on 4 vCPUs (AMD EPYC)."]}}